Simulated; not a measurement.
{"formula": "CaMnBi2", "space_group": "P4/nmm", "property": "core-level shift in X-ray photoemission", "of": {"line": "Ca 2p", "reference": "calcium, in space group 225"}, "method": {"name": "r²SCAN without spin–orbit coupling, with a core electron lifted to the Fermi level on one atom in a supercell of 64 atoms, and the valence electrons relaxed (ΔSCF). Our own script subtracts the reference crystal's result", "program": "VASP 6.6.1", "known_error": "Our only tests on magnets were ten lines of Fe, Co, Ni, NiO, Co₃Sn₂S₂, CuBi₂O₄ and VN (to which r²SCAN gives moments), of which divalent Cu's lay 1.5 eV below the measured one, and the others from 0.7 below to 0.4 above, while in ionic oxides without moments most lines were about 1 eV too high."}, "notes": ["A positive shift is a higher binding energy than the reference's. The initial-state part is from the level's depth in the ground state, and the screening part is positive where the hole is screened less well than in the reference. Satellites, vibrations and surfaces are left out.", "The level's depth is from the crystal's own cell, and the screening part from two runs of the supercell with the same settings, with the hole and without. There the hole's atom is a species of its own, and the others may have softer PAW files.", "The reference was calculated at its measured structure.", "The remaining notes are on the crystal's structure and ground state.", "r²SCAN+rVV10 can give a metal moments that are too large, or that the real one lacks, and can choose the wrong order."], "values": {"binding_energy_from_the_fermi_level_eV": 346.0, "binding_energy_shift_eV": -0.2, "initial_state_part_eV": -0.43, "screening_part_eV": 0.23, "counted_from": "the Fermi level", "reference_counted_from": "the Fermi level"}, "structure": {"origin_choice": 2, "cell": {"a": 4.472, "c": 11.052}, "sites": [["Ca", "2c", 0.25, 0.25, 0.2696], ["Mn", "2a", 0.75, 0.25, 0], ["Bi", "2b", 0.75, 0.25, 0.5], ["Bi", "2c", 0.25, 0.25, 0.8404]], "relaxed_in": "r²SCAN+rVV10", "starting_structure": "a measured one from the Crystallography Open Database"}, "ground_state": {"method": "r²SCAN+rVV10", "program": "our DFT code", "energy_above_hull_meV_per_atom": 0, "magnetic_order": "antiferromagnetic"}, "notes_on_the_results": {"notes": ["The spins were started in the crystal's antiferromagnetic order. The reference, calcium, is calculated with no moments allowed, so any shift includes what the moments themselves do.", "The remaining notes are on the crystal's structure and ground state.", "Spin–orbit coupling takes the ground state's density of states at the Fermi level from 0.23 to 0.31 per eV per atom."]}, "run_times": {"this_property": ["VASP, r²SCAN ground state with its core levels, 2 runs: 11 s (1 atom, 17×17×17 k-mesh) and 4.6 min (8 atoms, 384 k-points, spin-polarised) on 16 vCPUs.", "VASP, r²SCAN ΔSCF core-level binding energy from a ground state and a core-hole run, 2 runs: 15 min (27 atoms, 3×3×3 k-mesh) and 44 min (64 atoms, 16 k-points, spin-polarised) on 16 vCPUs.", "Together these used 17 vCPU-hours.", "Its runs, timed or not, include those on its reference."]}}